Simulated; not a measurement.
{"series": "surface segregation, as the dopant changes (crystal: Si; face: (001)-2×1; cover: none; strain: strained by +3.0% in its plane)", "what_changes": "the dopant", "about": "These values are gathered from the members' own records, and the series may have further members that aren't given here. A pair of members is compared in the methods that have both. The methods disagree on it if two put it in opposite orders, each by more than any stated margin, and it's otherwise too close to tell if one is within that margin. Signs are counted likewise. A percentage is null where the mean size is within the margin. Agreement between methods doesn't show that they're right.", "quantities": [{"quantity": "the segregation energy from a deep layer to the lowest site in the outermost layer of the atoms that it replaces, with any cover left in place, in eV", "methods_and_checks": ["Plane-wave PAW DFT on slabs in the DFT code, with no zero-point terms. The structures were relaxed with r²SCAN+rVV10, and any other method is a single point on those. This sort of step missed our check against measurements. Against 6 measured segregation enthalpies on Si(001) and Ge(001), r²SCAN+rVV10 was off by 0.29 eV on average (53% of their mean size), and too low in 4. On the same structures the error was 0.30 eV (53%) in HSE06-D3(BJ), 0.26 eV (47%) in rev-vdW-DF2, 0.28 eV (51%) in RPBE. Of 9 differences over 0.3 eV between those cases, r²SCAN+rVV10 had the right sign in 8, and was off by 0.39 eV (72%) on average. The references are all one laboratory's, from growth that may not have reached equilibrium, and no compound was checked. RPBE has no dispersion term, so can put a state that dispersion binds, as it does a large adsorbed molecule, far too high. The methods' agreement is therefore also counted without it. "], "members": [{"member": "Al", "note": "Its own record lists a doubt. In one of its states a bare dimer is flat, and the methods disagree on what that costs. Its deep reference's carrier is trapped far from the dopant, so the value depends on that depth.", "r²SCAN+rVV10": -1.28, "HSE06-D3(BJ)": -1.39, "rev-vdW-DF2": -1.16, "RPBE": -1.23}, {"member": "Bi", "note": "Its own record lists a doubt. In one of its states a bare dimer is flat, and the methods disagree on what that costs. Its deep reference's carrier is trapped far from the dopant, so the value depends on that depth. The program warned of one of its states in HSE06-D3(BJ).", "r²SCAN+rVV10": -2.01, "HSE06-D3(BJ)": -1.84, "rev-vdW-DF2": -1.88, "RPBE": -1.95}, {"member": "Ga", "note": "Its own record lists a doubt. In one of its states a bare dimer is flat, and the methods disagree on what that costs. Its deep reference's carrier is trapped far from the dopant, so the value depends on that depth.", "r²SCAN+rVV10": -1.24, "HSE06-D3(BJ)": -1.37, "rev-vdW-DF2": -1.18, "RPBE": -1.29}, {"member": "Ge", "r²SCAN+rVV10": -0.29, "HSE06-D3(BJ)": -0.28, "rev-vdW-DF2": -0.38, "RPBE": -0.4}, {"member": "In", "note": "Its own record lists a doubt. In one of its states a bare dimer is flat, and the methods disagree on what that costs. Its deep reference's carrier is trapped far from the dopant, so the value depends on that depth. The program warned of one of its states in HSE06-D3(BJ).", "r²SCAN+rVV10": -1.63, "HSE06-D3(BJ)": -1.74, "rev-vdW-DF2": -1.59, "RPBE": -1.7}, {"member": "N", "note": "Its own record lists a doubt. In one of its states a bare dimer is flat, and the methods disagree on what that costs.", "r²SCAN+rVV10": -2.46, "HSE06-D3(BJ)": -2.31, "rev-vdW-DF2": -2.29, "RPBE": -2.31}, {"member": "Pb", "r²SCAN+rVV10": -1.54, "HSE06-D3(BJ)": -1.44, "rev-vdW-DF2": -1.65, "RPBE": -1.75}, {"member": "S", "note": "Its own record lists a doubt. In one of its states a bare dimer is flat, and the methods disagree on what that costs. Its deep reference's carrier lies at the surface, so the value depends on that depth. The program warned of one of its states in HSE06-D3(BJ).", "r²SCAN+rVV10": -2.82, "HSE06-D3(BJ)": -2.9, "rev-vdW-DF2": -2.64, "RPBE": -2.71}, {"member": "Sb", "note": "Its own record lists a doubt. In one of its states a bare dimer is flat, and the methods disagree on what that costs. Its deep reference's carrier is trapped far from the dopant, so the value depends on that depth. The program warned of one of its states in HSE06-D3(BJ).", "r²SCAN+rVV10": -1.5, "HSE06-D3(BJ)": -1.33, "rev-vdW-DF2": -1.38, "RPBE": -1.42}, {"member": "Sn", "r²SCAN+rVV10": -0.8, "HSE06-D3(BJ)": -0.74, "rev-vdW-DF2": -0.92, "RPBE": -0.96}, {"member": "Te", "note": "Its own record lists a doubt. The program warned of one of its states in HSE06-D3(BJ).", "r²SCAN+rVV10": -3.0, "HSE06-D3(BJ)": -3.06, "rev-vdW-DF2": -2.82, "RPBE": -2.92}], "agreement": {"margin": 0.03, "all methods but RPBE": {"on_each_member's_sign": {"agree": 11, "disagree": 0}, "on_each_pair's_order": {"agree": 51, "disagree": 3, "too_close_to_tell": 1}}, "all methods": {"on_each_member's_sign": {"agree": 11, "disagree": 0}, "on_each_pair's_order": {"agree": 51, "disagree": 4}}, "HSE06-D3(BJ) against r²SCAN+rVV10": {"on_each_member's_sign": {"agree": 11, "disagree": 0}, "on_each_pair's_order": {"agree": 52, "disagree": 2, "too_close_to_tell": 1}, "mean_difference": 0.0155, "mean_absolute_difference_as_percent_of_the_mean_size": 6.2, "mean_absolute_difference_in_changes_between_members_as_percent_of_their_mean_size": 14.4}, "rev-vdW-DF2 against r²SCAN+rVV10": {"on_each_member's_sign": {"agree": 11, "disagree": 0}, "on_each_pair's_order": {"agree": 53, "disagree": 1, "too_close_to_tell": 1}, "mean_difference": 0.0618, "mean_absolute_difference_as_percent_of_the_mean_size": 7.1, "mean_absolute_difference_in_changes_between_members_as_percent_of_their_mean_size": 13.7}, "RPBE against r²SCAN+rVV10": {"on_each_member's_sign": {"agree": 11, "disagree": 0}, "on_each_pair's_order": {"agree": 53, "disagree": 2}, "mean_difference": -0.00636, "mean_absolute_difference_as_percent_of_the_mean_size": 6.1, "mean_absolute_difference_in_changes_between_members_as_percent_of_their_mean_size": 14.4}}}, {"quantity": "the segregation energy from a deep layer to the lowest site in the second outermost layer of the atoms that it replaces, with any cover left in place, in eV", "methods_and_checks": ["Plane-wave PAW DFT on slabs in the DFT code, with no zero-point terms. The structures were relaxed with r²SCAN+rVV10, and any other method is a single point on those. This sort of step missed our check against measurements. Against 6 measured segregation enthalpies on Si(001) and Ge(001), r²SCAN+rVV10 was off by 0.29 eV on average (53% of their mean size), and too low in 4. On the same structures the error was 0.30 eV (53%) in HSE06-D3(BJ), 0.26 eV (47%) in rev-vdW-DF2, 0.28 eV (51%) in RPBE. Of 9 differences over 0.3 eV between those cases, r²SCAN+rVV10 had the right sign in 8, and was off by 0.39 eV (72%) on average. The references are all one laboratory's, from growth that may not have reached equilibrium, and no compound was checked. RPBE has no dispersion term, so can put a state that dispersion binds, as it does a large adsorbed molecule, far too high. The methods' agreement is therefore also counted without it. "], "members": [{"member": "Al", "note": "Its own record lists a doubt. In one of its states a bare dimer is flat, and the methods disagree on what that costs. Its deep reference's carrier is trapped far from the dopant, so the value depends on that depth. The program warned of one of its states in rev-vdW-DF2.", "r²SCAN+rVV10": -0.75, "HSE06-D3(BJ)": -0.85, "rev-vdW-DF2": -0.56, "RPBE": -0.61}, {"member": "Bi", "note": "Its own record lists a doubt. In one of its states a bare dimer is flat, and the methods disagree on what that costs. Its deep reference's carrier is trapped far from the dopant, so the value depends on that depth. The program warned of one of its states in HSE06-D3(BJ).", "r²SCAN+rVV10": -0.61, "HSE06-D3(BJ)": -0.54, "rev-vdW-DF2": -0.65, "RPBE": -0.66}, {"member": "Ga", "note": "Its own record lists a doubt. In one of its states a bare dimer is flat, and the methods disagree on what that costs. Its deep reference's carrier is trapped far from the dopant, so the value depends on that depth.", "r²SCAN+rVV10": -0.7, "HSE06-D3(BJ)": -0.83, "rev-vdW-DF2": -0.61, "RPBE": -0.62}, {"member": "Ge", "r²SCAN+rVV10": -0.04, "HSE06-D3(BJ)": 0.0, "rev-vdW-DF2": -0.06, "RPBE": 0.0}, {"member": "In", "note": "Its own record lists a doubt. In one of its states a bare dimer is flat, and the methods disagree on what that costs. Its deep reference's carrier is trapped far from the dopant, so the value depends on that depth. The program warned of one of its states in HSE06-D3(BJ) and rev-vdW-DF2.", "r²SCAN+rVV10": -0.91, "HSE06-D3(BJ)": -0.97, "rev-vdW-DF2": -0.82, "RPBE": -0.9}, {"member": "N", "note": "Its own record lists a doubt. In one of its states a bare dimer is flat, and the methods disagree on what that costs.", "r²SCAN+rVV10": -1.19, "HSE06-D3(BJ)": -1.24, "rev-vdW-DF2": -1.24, "RPBE": -1.33}, {"member": "Pb", "r²SCAN+rVV10": -0.42, "HSE06-D3(BJ)": -0.36, "rev-vdW-DF2": -0.52, "RPBE": -0.54}, {"member": "S", "note": "Its own record lists a doubt. In one of its states a bare dimer is flat, and the methods disagree on what that costs. Its deep reference's carrier lies at the surface, so the value depends on that depth. The program warned of one of its states in HSE06-D3(BJ).", "r²SCAN+rVV10": -1.5, "HSE06-D3(BJ)": -1.27, "rev-vdW-DF2": -1.12, "RPBE": -1.27}, {"member": "Sb", "note": "Its own record lists a doubt. In one of its states a bare dimer is flat, and the methods disagree on what that costs. Its deep reference's carrier is trapped far from the dopant, so the value depends on that depth. The program warned of one of its states in HSE06-D3(BJ).", "r²SCAN+rVV10": -0.45, "HSE06-D3(BJ)": -0.41, "rev-vdW-DF2": -0.46, "RPBE": -0.47}, {"member": "Sn", "r²SCAN+rVV10": -0.26, "HSE06-D3(BJ)": -0.24, "rev-vdW-DF2": -0.32, "RPBE": -0.33}, {"member": "Te", "note": "Its own record lists a doubt. The program warned of one of its states in HSE06-D3(BJ).", "r²SCAN+rVV10": -1.18, "HSE06-D3(BJ)": -1.24, "rev-vdW-DF2": -1.15, "RPBE": -1.23}], "agreement": {"margin": 0.03, "all methods but RPBE": {"on_each_member's_sign": {"agree": 10, "disagree": 0, "too_close_to_tell": 1}, "on_each_pair's_order": {"agree": 48, "disagree": 5, "too_close_to_tell": 2}}, "all methods": {"on_each_member's_sign": {"agree": 10, "disagree": 0, "too_close_to_tell": 1}, "on_each_pair's_order": {"agree": 48, "disagree": 5, "too_close_to_tell": 2}}, "HSE06-D3(BJ) against r²SCAN+rVV10": {"on_each_member's_sign": {"agree": 10, "disagree": 0, "too_close_to_tell": 1}, "on_each_pair's_order": {"agree": 50, "disagree": 0, "too_close_to_tell": 5}, "mean_difference": 0.00545, "mean_absolute_difference_as_percent_of_the_mean_size": 10.7, "mean_absolute_difference_in_changes_between_members_as_percent_of_their_mean_size": 21.8}, "rev-vdW-DF2 against r²SCAN+rVV10": {"on_each_member's_sign": {"agree": 11, "disagree": 0}, "on_each_pair's_order": {"agree": 48, "disagree": 4, "too_close_to_tell": 3}, "mean_difference": 0.0455, "mean_absolute_difference_as_percent_of_the_mean_size": 13.2, "mean_absolute_difference_in_changes_between_members_as_percent_of_their_mean_size": 28.8}, "RPBE against r²SCAN+rVV10": {"on_each_member's_sign": {"agree": 10, "disagree": 0, "too_close_to_tell": 1}, "on_each_pair's_order": {"agree": 49, "disagree": 3, "too_close_to_tell": 3}, "mean_difference": 0.00455, "mean_absolute_difference_as_percent_of_the_mean_size": 11.9, "mean_absolute_difference_in_changes_between_members_as_percent_of_their_mean_size": 24.9}}}]}